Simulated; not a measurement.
{"property": "core-level binding energies and their shifts (XPS)", "surface": "hydroxylated MgO(111), with 13.1 bridging OH per nm²", "species": "BCl3 (boron trichloride), adsorbed whole. Its B is bonded to 1 O of the surface. It accepts 6 hydrogen bonds. Within the slab 1 O–H bond opened and 1 O–H bond formed.", "structure_from": "r²SCAN+rVV10 in our DFT code relaxed it, after a search with a learned potential. It's the lowest structure found in which the adsorbate stays whole, and its reactions, which may lead lower, weren't searched for. In that functional it lies at -1.91 eV from the clean slab and the free adsorbate.", "series": ["Core levels after adsorption of BCl3 on hydroxylated crystalline oxides, changing the oxide"], "slab": "The slab was cut from the bulk crystal, with 3 layers of Mg, of which the lowest is held. Both its outer planes are of OH. Here its cell has 24 H, 48 O, 36 Mg, B and 3 Cl in all, on 0.91 nm², which makes 1.09 of the added species per nm².", "definition": "A binding energy is the energy that takes one electron out of that atom's core shell, with the other electrons relaxed and the nuclei held, as in the main line of an X-ray photoelectron spectrum (XPS). It counts from the clean face's vacuum level, with the substrate's own lines held where they are on the clean face, as spectra are aligned in practice. A measured spectrum counts from the sample's Fermi level, and so lies several eV lower, so it's the distances between the lines here, the substrate's included, that compare with one. A shift is this line less the other, so that a positive one is a higher binding energy. Its initial-state part is the change in the depth of the shell's Kohn–Sham level without a hole, and its final-state part is the rest, which is negative where the hole is better screened. Satellites, multiplets and vibrations are left out.", "method": "Plane-wave PAW DFT in VASP 6.6.1, in r²SCAN, HSE06 and PBEsol, all on that one structure, with a cutoff of 450 eV, real-space projectors, Gaussian smearing of 0.05 eV, the Γ point, and the Coulomb kernel cut off across the vacuum. The PAW files are H, O, Mg_GW, B and Cl_GW. Each energy is the difference of two self-consistent total energies, with and without the hole (ΔSCF). The hole is spherical and has no spin, and the rest of the core is frozen. The runs have no spin. The electron leaves the slab. Our own classical correction turns the thin slab, with a hole in every cell, into a thick solid with one hole. It treats the hole as a charge in a layered dielectric (after Komsa and Pasquarello, Phys. Rev. Lett. 110, 095505, 2013), whose permittivity is the slab's own answer to a field in r²SCAN. With a hole the bands' fillings are held, with few or no empty bands, so VASP's warnings of too few bands and of their order are expected. The energy is minimised until a step gains under 3 meV, or for at most 16 steps (twice, if those still gain over 30), in PBEsol from the ground state's orbitals, and then in each other functional from the last one's. That aims at the state which grows out of the ground state, though where the hole pulls an empty level down, electrons can drift into it. Charges are Bader's, from critic2, and count the hole's own. They're only a rough guide to a shift, since a hole makes its atom's basin swell, and the border between two atoms of one element moves easily. So a species' gain of Bader electrons overstates what the hole draws from the slab, most of all where its atom is bonded to the surface. A bond here is a distance within about 0.4 Å of the sum of two covalent radii.", "scale": "The calculation gives only differences, so each functional is made to match one measured line of each element, which no shift depends on: B 1s at 199.98 eV in BCl3 gas (as given by Beach, 1985); Cl 2p3/2 at 207.39 eV in HCl gas (as given by Beach, 1985); O 1s at 539.9 eV in H2O gas (as given by Ozaki et al., 2016); Mg 2p3/2 at 49.5 eV from the Fermi level in magnesium (as given by the X-Ray Data Booklet), with HSE06 made to match r²SCAN on MgCp2 gas instead. ", "known_errors": "Our lab check was on OH, water and small molecules on oxides, half of them on TiO₂. r²SCAN missed 14 measured shifts between two lines of one element in one sample by 0.30 eV on average, or 11% of their mean size (HSE06 by 0.31 eV and PBEsol by 0.29 eV), and by 1.1 at most, and had the right sign in 14 of the 14 of 0.2 eV or more. It missed 4 distances between lines of unlike elements by 0.34 eV on average, or 0.16% (HSE06 by 0.26 eV and PBEsol by 0.53 eV), and by 0.5 at most. That met our own marks. It had no case like this one, with such a species on this sort of substrate, so these values' errors may be larger. The scale of Mg is set in a metallic crystal, and carries over to other materials less well. On such scales r²SCAN's binding energies of gases were off from measurements by -0.1 to +0.1 eV for Sn, -1.2 to -0.3 eV for Ti, -1.1 to -0.3 eV for Cr, +0.3 to +0.4 eV for Fe and +0.2 to +0.9 eV for Co (at most 0.3%), and no other element was tested. A distance between such a line and another element's has that error too, and shifts between like compounds should be surer. On the molecules by which we chose the PAW files, r²SCAN's shifts differed on average from those of all-electron PySCF, whose whole core relaxes, by 0.10 eV for B (3%; 5 molecules; 0.12 eV in the final-state part alone), 0.09 eV for Cl (3%; 7 molecules; 0.03 eV in the final-state part alone), 0.03 eV for O (2%; 8 molecules; 0.05 eV in the final-state part alone) and 0.29 eV for Mg (12%; 4 molecules; 0.07 eV in the final-state part alone). In tests on a few insulators and semiconductors, a line moved by 0.03 eV on average and 0.16 at most with the holes twice as far apart, at the same coverage (21 holes, in PBEsol); by 0.03 eV on average and 0.10 at most with a thicker slab (9 holes, in PBEsol); by 0.01 eV on average and 0.08 at most with a finer k-mesh (15 holes, in PBEsol); by 0.03 eV on average and 0.13 at most with a cutoff of 600 eV and exact projectors (9 holes, in r²SCAN). Between our thin slabs of one compound, the distance of the substrate's own lines from each other varies by up to about 0.4 eV (0.7 in SrTiO₃). No shift of a surface species from a free molecule was checked against measurements, and such a one also has the error of the face's vacuum level. The lines are for this coverage, and include the field of the species in the other cells. In three PBEsol tests outside metals, a quarter of the coverage moved a line by 0.14 to 0.37 eV, or 14 to 27% of the species' change to the vacuum level. A line also depends on its structure: bonds 0.02 Å shorter moved one molecule's Hf 4f by 0.22 eV.", "substrate": {"about": "Its own lines are of a hole on one atom near the clean slab's middle, which is only 3 Å under its outermost atoms, moved by their initial-state shifts to the mean of that element's atoms there.", "binding_energy_eV": {"Mg 2p3/2": {"r²SCAN": 51.51, "HSE06": 51.55, "PBEsol": 51.35}, "O 1s": {"r²SCAN": 532.23, "HSE06": 532.09, "PBEsol": 532.36}}, "electronic_permittivity_in_the_slab's_middle_in_r²SCAN": 2.9, "change_of_the_vacuum_level_from_the_clean_face's_in_r²SCAN_eV": 2.86}, "lines": [{"line": "B 1s", "atom": "B1", "which_is": "B in BCl3, bonded to 3 Cl, and to O of the surface", "atoms_like_it_with_itself": 1, "bond_lengths_ang": {"Cl": [1.92, 1.93, 2.01], "surface O": [1.36]}, "height_over_the_clean_face's_outermost_heavy_atom_ang": 1.6, "binding_energy_eV": {"r²SCAN": 195.39, "HSE06": 195.29, "PBEsol": 195.43}, "shifts": [{"from": "free BCl3's B bonded to 3 Cl", "eV": {"r²SCAN": -4.6, "HSE06": -4.69, "PBEsol": -4.55}, "initial-state_part_in_r²SCAN_eV": -3.56, "final-state_part_in_r²SCAN_eV": -1.04}], "in_r²SCAN": {"bader_charge_without_and_with_the_hole_e": [2.11, 1.11], "species'_gain_of_bader_electrons_with_the_hole": 0.5, "correction_for_the_hole's_images_already_included_eV": 3.39}}, {"line": "Cl 2p3/2", "atom": "Cl2", "which_is": "Cl in BCl3, bonded to B", "atoms_like_it_with_itself": 3, "bond_lengths_ang": {"B": [1.92]}, "hydrogen_bonds": ["accepted from O, 2.25 Å from the H", "accepted from O, 2.22 Å from the H"], "height_over_the_clean_face's_outermost_heavy_atom_ang": 2.5, "binding_energy_eV": {"r²SCAN": 201.7, "HSE06": 201.64, "PBEsol": 201.79}, "shifts": [{"from": "free BCl3's Cl bonded to B", "eV": {"r²SCAN": -5.18, "HSE06": -5.26, "PBEsol": -5.08}, "initial-state_part_in_r²SCAN_eV": -3.93, "final-state_part_in_r²SCAN_eV": -1.25}], "in_r²SCAN": {"bader_charge_without_and_with_the_hole_e": [-0.72, 0.02], "species'_gain_of_bader_electrons_with_the_hole": 0.16, "range_of_the_like_atoms'_initial-state_shifts_from_this_one_eV": [-0.03, 0.13], "correction_for_the_hole's_images_already_included_eV": 3.44}}, {"line": "O 1s", "atom": "O3", "which_is": "surface O bonded to 3 Mg, and to B of the species", "atoms_like_it_with_itself": 1, "bond_lengths_ang": {"Mg": [2.13, 2.16, 2.2], "species B": [1.36]}, "height_over_the_clean_face's_outermost_heavy_atom_ang": 0.3, "binding_energy_eV": {"r²SCAN": 533.61, "HSE06": 533.46, "PBEsol": 533.68}, "shifts": [{"from": "the substrate's own line", "eV": {"r²SCAN": 1.38, "HSE06": 1.37, "PBEsol": 1.32}, "initial-state_part_in_r²SCAN_eV": 1.2, "final-state_part_in_r²SCAN_eV": 0.18}], "in_r²SCAN": {"bader_charge_without_and_with_the_hole_e": [-1.63, -0.93], "correction_for_the_hole's_images_already_included_eV": 3.25}}, {"line": "O 1s", "atom": "O4", "which_is": "surface O bonded to 2 H and 3 Mg", "atoms_like_it_with_itself": 1, "bond_lengths_ang": {"H": [0.99, 1.01], "Mg": [2.15, 2.22, 2.33]}, "hydrogen_bonds": ["donated to Cl, 1.90 Å from the H", "donated to O, 1.84 Å from the H"], "height_over_the_clean_face's_outermost_heavy_atom_ang": 0.2, "binding_energy_eV": {"r²SCAN": 536.38, "HSE06": 536.28, "PBEsol": 536.24}, "shifts": [{"from": "the substrate's own line", "eV": {"r²SCAN": 4.15, "HSE06": 4.2, "PBEsol": 3.87}, "initial-state_part_in_r²SCAN_eV": 3.3, "final-state_part_in_r²SCAN_eV": 0.85}], "in_r²SCAN": {"bader_charge_without_and_with_the_hole_e": [-1.43, -0.9], "correction_for_the_hole's_images_already_included_eV": 3.18}}], "agreement_of_the_functionals": {"shifts_whose_sign_they_agree_on": 4, "shifts_whose_sign_they_disagree_on": 0, "their_mean_span": "0.18 eV, or 5% of the shifts' mean size"}, "clean_face's_top_atoms'_binding_energies_in_r²SCAN_eV": ["O bonded to H and 3 Mg, 0.0 Å deep: 534.41", "O bonded to 6 Mg, 2.3 Å deep: 532.23"], "structure": {"about": "In Å, with z along the outward normal. The atoms with lines are numbered, and the rest of the species and the slab's nearest atoms follow.", "cell_ang": [[10.276, 0.0, 0.0], [-5.138, 8.899, 0.0], [0.0, 0.0, 21.0]], "atoms": ["B1 0.00 0.00 0.00", "Cl2 1.71 0.06 0.86", "O3 -0.05 0.05 -1.36", "O4 -2.64 1.67 -1.42", "Cl -0.86 -1.48 0.88", "Cl -0.92 1.54 0.91", "H -3.35 2.30 -1.14", "H -2.09 1.54 -0.58", "Mg -1.68 -0.01 -2.72", "Mg -1.66 3.05 -2.75", "Mg 0.88 1.50 -2.66", "Mg 0.86 -1.46 -2.68", "Mg -4.35 1.45 -2.82", "H 2.52 1.37 -0.74", "H -2.39 -1.47 -0.73", "H -0.08 -2.82 -0.73", "H 2.51 -1.32 -0.73", "H -0.04 2.91 -0.72", "O -5.01 2.93 -1.61", "O -2.55 4.46 -1.65", "O -3.41 2.97 -3.89", "O -2.57 -1.42 -1.68", "O 0.01 2.99 -1.68", "O -5.12 0.03 -1.68", "O -0.86 1.49 -3.87", "O 0.01 -2.95 -1.68", "H -2.51 4.60 -0.71", "O 2.58 -1.47 -1.68", "O 2.61 1.52 -1.68", "O -0.84 -1.44 -3.92"]}, "run_times": ["the ground state of a slab in VASP, in PBEsol and then r²SCAN and then HSE06, with its answer to a field (112 atoms): 580 s on 16 vCPUs (Intel Xeon).", "a core hole of a slab in VASP, in PBEsol and then r²SCAN and then HSE06, 4 runs (112 atoms): 290 to 354 s each on 16 vCPUs (AMD EPYC, Intel Xeon)."]}